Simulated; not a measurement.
{"formula": "TlSn2Cl5", "space_group": "I4/mcm", "property": "lattice thermal conductivity", "of": {"temperature_K": 300}, "method": {"name": "the phonons' Boltzmann equation with three-phonon, four-phonon and isotope scattering, and wave-like tunnelling between branches, on forces from r²SCAN+rVV10", "program": "The DFT code, phono3py 4.13 and FourPhonon 1.3, with our own scripts for the force constants", "known_error": "In our tests near 300 K, some in PBEsol, crystals that were too anharmonic for this method or had imaginary modes came out at 0.3 to 4 times the measured value."}, "notes": ["The crystal is taken as perfectly ordered, and any mixing of its elements on one kind of site, as in a solid solution, would usually lower the conductivity, and greatly if their masses differ widely.", "An element's sites are numbered in the order in which the structure lists them.", "Wavevectors q are in the reciprocal axes of the conventional cell.", "The vibrations are calculated without spin–orbit coupling, which can shift them with such heavy atoms.", "The remaining notes are on the crystal's structure and ground state.", "Without spin–orbit coupling, the gap in r²SCAN+rVV10 of a halide of Tl or Pb is typically about 10% too narrow."], "caution": "Some of these results are doubtful; see the notes after them.", "values": {"conductivity_W_per_m_K": null}, "structure": {"cell": {"a": 7.959, "c": 13.709}, "sites": [["Tl", "4a", 0, 0, 0.25], ["Sn", "8h", 0.1744, 0.6744, 0], ["Cl", "4c", 0, 0, 0], ["Cl", "16l", 0.1652, 0.6652, 0.3635]], "relaxed_in": "r²SCAN+rVV10", "starting_structure": "a calculated one, made by putting other elements into a structure from the Materials Project or the Crystallography Open Database and relaxing it with the learned potential PET-OMat"}, "ground_state": {"method": "r²SCAN+rVV10", "program": "dft", "energy_above_hull_meV_per_atom": 0, "magnetic_order": "none"}, "notes_on_the_results": {"notes": ["The conductivity isn't settled, since at 300 K the calculated widths of its phonons are on average 25.8% of their frequencies, counting none as over 100%, and we trust this perturbation theory only up to 8%. Without four-phonon scattering, whose calculated rates are unsure once they are so high, the mean width would be 13.1%. The fitted force constants give no imaginary phonon.", "The solution itself came to 0.35 W/(m K), as a mean over directions. That and the figures below may be far off, and count as no values. In our tests, crystals that were too anharmonic mostly came out at 0.4 to 0.9 times their measured conductivities, but CuI at 4 times. The force constants were fitted to the forces in 68 randomly displaced supercells, with Born charges found by perturbation theory with r²SCAN.", "By direction, the solution came to 0.38 W/(m K) in the plane of a and b, and 0.29 along c.", "The heat capacity is 1.48 MJ/(m³ K). In displacements as large as classical thermal motion's, the cubic forces are 24% of the harmonic ones. The strongest bonds set that figure, which says little of a loosely held atom. Over all the modes, most of which carry little heat, the phonons' widths are on average 25.8% of their frequencies, and would be 13.1% without four-phonon scattering. Four-phonon collisions make 35% of the scattering of those that carry the heat.", "Half of the heat is carried by phonons below 56 cm⁻¹, and nine tenths below 209, in a spectrum that reaches 262. Half is carried by free paths of over 0.53 nm, in modes that hold 5.5% of the heat capacity. Half is carried by phonons that are faster than 1.2 km/s, and half by those that live longer than 0.47 ps. These medians follow whichever modes still carry the heat, so more scattering can raise them.", "By frequency, in steps of 25 cm⁻¹ from zero, the shares of the heat are 33, 14, 8, 11, 8, 4, 6, 2, 7 and 5%, with 1% above 250. By branch, counted from the lowest at each wavevector, the first 6 carry 10, 10, 18, 1, 1 and 2%, and the other 42 together 58%.", "These are the 8 modes with the largest shares of the heat on this mesh of 490 wavevectors, each with its number of equivalent wavevectors, its frequency, speed and lifetime, and their joint share: branch 3 at q = (0, 0, 1/5), ×2, 12 cm⁻¹, 2.4 km/s, 21 ps, 6.6%; branch 3 at q = (1/7, 0, 1/5), ×8, 20 cm⁻¹, 2.4 km/s, 2.9 ps, 4.2%; branch 1 at q = (1/7, 0, 0), ×4, 9 cm⁻¹, 1.5 km/s, 11 ps, 3.6%; branch 3 at q = (1/7, 0, 0), ×4, 16 cm⁻¹, 2.5 km/s, 2.7 ps, 2.5%; branch 1 at q = (1/7, 0, 1/5), ×8, 10 cm⁻¹, 1.3 km/s, 4.6 ps, 1.8%; branch 2 at q = (1/7, 1/7, 0), ×4, 12 cm⁻¹, 1.4 km/s, 6.9 ps, 1.7%; branch 3 at q = (1/7, 0, 2/5), ×8, 28 cm⁻¹, 2.1 km/s, 2.0 ps, 1.7%; branch 7 at q = (1/7, 0, 3/5), ×8, 36 cm⁻¹, 1.8 km/s, 1.8 ps, 1.0%. The modes nearest Γ also stand for the longer waves that the mesh misses, so their shares, and those of the lowest frequencies, depend on the mesh. The four-phonon rates are sampled at random, so the lifetime and share of a mode that is scattered mostly that way can be far off.", "It would be 24% higher without four-phonon scattering, the same with one isotope of each element, and the same by relaxation times, which treat every collision as resisting the flow. Tunnelling between modes gives 70% of it, or 0.25 W/(m K), which is left out of the shares of the heat above. Our own correction for the longest sound waves, which phono3py's mesh samples poorly, gives 3% of the conductivity. In grains of 100 nm, whose walls scatter every phonon, it is 0.34 W/(m K), or 97% as much. That includes 0.25 W/(m K) of tunnelling, which was calculated again with the walls' scattering added to the modes' widths. Of the heat in those grains, tunnelling aside, half is carried below 61 cm⁻¹ and nine tenths below 211, and the lowest three branches carry 36%. With tunnelling, the conductivity within such a grain is 0.38 W/(m K) along a, 0.38 along b and 0.28 along c. Tunnelling isn't calculated again for the mean values without four-phonon scattering and with one isotope of each element, but is held at 0.25 W/(m K).", "By the fitted force constants, the lowest optical mode at Γ is 24 cm⁻¹, moving the atoms mostly perpendicular to c, with 60% of its kinetic energy on Sn, 29% on Cl (15% on Cl2 and 14% on Cl1) and 11% on Tl; and the lowest mode of the waves that double the cell, at q = (1/2, 1/2, 0), is 18 cm⁻¹, moving the atoms mostly perpendicular to c, with 64% of its kinetic energy on Sn and 33% on Tl. Under 40 cm⁻¹ the fit can be off by tens of cm⁻¹, and can hide a weak instability. A mode can be low because its atoms are heavy, so these shares needn't show which atom is held most loosely.", "At 300 K its phonons are strongly damped. Heat then also shifts their frequencies, which is left out, and can change the value by a third or more.", "A separate calculation of its harmonic spectrum, by frozen waves, found no imaginary mode at its own wavevectors."]}, "run_times": {"this_property": ["Drawing of randomly displaced supercells: 1 s on 4 vCPUs (Intel Xeon).", "r²SCAN+rVV10 single point, 72 runs: from 7 s (48 atoms, 4 k-points) to 42 s (80 atoms, 4 k-points) on 16 vCPUs, summing to 20 min.", "r²SCAN DFPT permittivity and Born charges with their ground state (16 atoms, 3×3×3 k-mesh, further k-points of its own for the field's response): 24 s on 16 vCPUs (Intel Xeon).", "phono3py and FourPhonon, phonon Boltzmann transport with three-phonon scattering and randomly sampled four-phonon processes, after a fit of force constants to given forces (16 atoms, 490 three-phonon q-points): 4.7 min on 16 vCPUs (AMD EPYC).", "Together these used 6.8 vCPU-hours."]}}